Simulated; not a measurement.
{"formula": "KAgPuBr6", "space_group": "P-31c", "property": "magnetic ground state among collinear orders", "method": {"name": "r²SCAN+rVV10", "program": "dft", "known_error": "On compounds of Ce, Yb and the actinides in our tests, it told rightly whether a magnet has a net moment or is an antiferromagnet in 29 of 41, and gave moments to 30 of 43 that have no magnetic order."}, "notes": ["The moments are spins alone, and a site's is that within a sphere whose radius is about 0.4 of its atom's shortest bond.", "The values with spin–orbit coupling rest on a further run, with no atom moved and the spins started along c. All the others leave it out. A small change in an actinide's spin doesn't show that the coupling matters little.", "A partly filled 5f shell has several states in r²SCAN, and a calculation can end in one that is up to 0.1 eV per atom above the lowest, with another gap and another ranking of the magnetic orders.", "The moments on plutonium are the spins alone, without the orbital moment, which opposes the spin and is usually as large or larger. The real moments on plutonium, and their order, may be quite different, or they may vanish. With five 5f electrons plutonium's real moment is about 1 μB at most, and with six it is zero, so a larger spin here doesn't mean a larger real moment.", "r²SCAN puts the filled 5f levels of plutonium too high and the empty ones too low, so the real gap may be much wider than r²SCAN's, as it was by 1.5 to 2 eV in our tests of three dioxides.", "The ground state's two gaps alone don't show whether spin–orbit coupling has inverted the bands."], "caution": "Some of these results are doubtful; see the notes after them.", "structure": {"cell": {"a": 7.201, "c": 13.796}, "sites": [["K", "2b", 0, 0, 0], ["Ag", "2c", "1/3", "2/3", 0.25], ["Pu", "2d", "2/3", "1/3", 0.25], ["Br", "12i", 0.0088, 0.369, 0.6326]], "relaxed_in": "r²SCAN+rVV10", "starting_structure": "a calculated one from the Alexandria database"}, "values": {"magnetic_order": "antiferromagnetic", "kind_of_order_is_decided_in_this_method": false, "net_moment_μB_per_formula_unit": 0.0, "site_moments_μB": {"Pu": [4.05, -4.05], "Br": [0.04, -0.04]}, "with_spin_orbit": {"sizes_of_spin_moments_μB": {"Pu": 3.83}}, "without_it_on_the_same_k_points": {"sizes_of_spin_moments_μB": {"Pu": 4.05}}, "list_of_orders_from_another_structure_or_filling": [{"order": "spins opposed in 2/3 of the Pu–Pu pairs at 7.32 Å and half at 7.90 Å", "energy_meV_per_magnetic_atom": -90}, {"order": "spins opposed in 2/3 of the Pu–Pu pairs at 7.32 Å and 1/3 at 7.90 Å", "energy_meV_per_magnetic_atom": -90}, {"order": "spins opposed in 2/3 of the Pu–Pu pairs at 7.32 Å and 2/3 at 7.90 Å", "energy_meV_per_magnetic_atom": -90}, {"order": "the ground state's order (spins opposed in none of the Pu–Pu pairs at 7.32 Å and all at 7.90 Å)", "energy_meV_per_magnetic_atom": -1.0}, {"order": "parallel spins", "energy_meV_per_magnetic_atom": 0}]}, "ground_state": {"method": "r²SCAN+rVV10", "program": "dft", "energy_above_hull_meV_per_atom": 32}, "notes_on_the_results": {"notes": ["By their coarse meshes of k-points, the list's energies can be several meV off.", "The magnetic order is undecided, since the lowest states are too close to rank with confidence. One of them has a net moment of 4.0 μB per formula unit, and the values are for another. Spins are parallel out to 7.20 Å, and opposed in all of the Pu–Pu pairs at 8.05 Å and in all at 10.80 Å. The spins form alternating (001) layers, 6.9 Å apart. With its spins parallel, the net moment is 4.00 μB per formula unit, which counts the spin outside the spheres too.", "This is the lowest state found from six collinear starts. The list's distances and energies, per Pu, are from rougher runs with fewer k-points, on the structure to which parallel spins first relaxed. With the two compared states relaxed and with the full k-points, this state lies 0.1 meV per Pu below parallel spins. The order that is lowest in the list ends 1.1 meV per Pu above this one. The list leaves out further states, from −0.5 up.", "Parallel spins gain 142 meV per Pu by a distortion that changes the crystal's symmetry, to which an opposed order led, and the comparison allows for that. Much of that gain may come from another filling of the f orbitals, and not from the atoms' moves.", "A distortion to a lower symmetry strains the crystal by up to 1.1% and shifts atoms by up to 0.05 Å, which is averaged out in the structure that is given.", "The list is from before parallel spins gained 142 meV per Pu, so its differences hold much of that gain, and aren't couplings of the spins."]}}